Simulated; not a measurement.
{"material": "amorphous SiO₂/largely crystalline HfO₂ with an oxide layer of Ca", "family": "dipole layers between amorphous silica and largely crystalline hafnia", "design": {"dopant": "Ca", "codopant": null, "share": 50}, "added_cations_1e14_per_cm2": {"Ca": 7.26}, "method": "Learned potentials made this structure. NEP89 quenched the two films, and PET-MAD relaxed them, and then, with every mass set to 25 u, melted the middle of the stack at 5000 K, held it at 3200 K for 4.5 ps, cooled it to 1400 K in 9 ps and then to 100 K, and relaxed it. r²SCAN at 500 eV (PAW, Γ point, dipole correction) then relaxed it for up to 12 steps, towards 0.12 eV/Å. Atoms tagged 0 stayed where the potentials put them, and those tagged 2 moved as one body. The undoped stacks' and crystalline oxides' values were calculated beforehand in the DFT code, with the same PAW files. A threshold shift is the vacuum step of a blank, which is the same stack with a layer of HfO₂, less this stack's.", "check_against_measurements": "This method missed its check: for six elements, differences between mean shifts were 0.32 V off, where 0.25 was allowed and predicting no change gives 0.44. That supports a large change's direction, and not its size. The other quantities are unchecked. No measured shift was compared for Ca.", "limits": "There is no silicon channel, gate metal or fixed charge, and the layer was put at the interface by hand. The potentials have no explicit long-range electrostatics. PET-MAD's energies favour large dipoles more than r²SCAN's do, so it probably exaggerates differences between layers. The slab's free faces can set its gap. The melt's height is fixed by an assumed volume for each oxide, which the added thickness mostly repeats.", "note": "This is one small glass. Its step scatters from glass to glass by 0.6 to 1.2 V, depending on the layer, so only the mean of many is a prediction. A state's shares are as the DFT code divides it among the atoms, and another division would give other shares.", "zero_of_the_shifts": "The blank only adds HfO₂ to HfO₂, which should shift nothing, yet its vacuum step lies 0.26 ± 0.05 V from that of the stack with no layer, for an unknown cause. So the zero of these shifts is unsure by about that much, and those from the blank were mostly more negative than the measured ones.", "threshold_shift_of_all_cells_V": {"mean": -0.842, "standard_error": 0.079, "cells": 128, "mean_from_the_stack_with_no_layer": -0.578}, "r2SCAN": {"vacuum_step_hafnia_less_silica_eV": -0.025, "slab_gap_eV": 4.095, "highest_filled_state_shares": {"O": 0.95, "Si": 0.0, "Hf": 0.03, "Ca": 0.02}, "lowest_empty_state_shares": {"O": 0.68, "Si": 0.26, "Hf": 0.01, "Ca": 0.05}, "threshold_shift_V": -1.525, "largest_force_left_eV_per_angstrom": 0.117, "dopants": {"Ca": {"effective_coordination_number": 5.04, "oxygen_bond_angstrom": 2.363, "share_of_its_oxygens_on_Si": 0.57, "share_of_its_oxygens_on_Hf": 0.6}}, "Si_O_Si_bridges": 41, "oxygens_on_one_Si": 14, "O_O_bonds": 0}, "structure_from_the_learned_potentials": {"cell_angstrom": [10.5, 10.5, 28.0], "elements": "O O Si O O O O O O O Si O O O Si Si O O Si Si O O Si Si O O Si O Si Si O Si Si Si Si Si O Si Si O Si O Si O O O O O Si O O O O O O Si O O O O O O O Si O O Si O O O O O Hf O O Hf O O O O O Hf Hf Hf O Hf O O O O Hf O O O Hf O O Hf Hf O O O O O O O Hf O O O Hf Hf Hf O O O O O O O O Hf O O O Hf Hf Hf O Hf O Hf O O Hf O O O O Hf Hf Hf O O Ca Ca Ca O O Ca O O Ca Ca Ca O O O O Ca", "tags": "0101110100101101000010010111110001110000000001010000111101111101111110002112122122111122222122111122112112122111211221212211211212222112112212211111111111111111", "positions_angstrom": [[8.918, 8.432, 8.206], [5.831, 0.565, 11.11], [9.775, 1.052, 6.973], [8.113, 10.389, 9.982], [7.553, 8.578, 14.303], [3.361, 0.472, 11.892], [4.837, 8.443, 7.804], [5.071, 10.422, 13.71], [6.283, 1.078, 8.42], [0.777, 1.049, 6.385], [4.872, 10.274, 12.155], [5.702, 6.305, 5.376], [0.874, 0.315, 10.795], [4.952, 6.708, 9.869], [7.134, 6.383, 6.248], [2.346, 10.073, 10.992], [3.78, 4.45, 5.121], [2.109, 9.531, 5.26], [1.842, 8.138, 6.102], [5.511, 2.351, 7.775], [5.419, 7.071, 14.772], [2.535, 3.349, 7.075], [4.111, 5.93, 5.772], [8.629, 3.466, 10.276], [6.579, 3.515, 7.552], [7.828, 5.944, 14.18], [0.387, 1.517, 9.765], [4.066, 4.784, 11.964], [6.771, 7.175, 13.964], [8.412, 8.777, 9.724], [4.159, 5.885, 7.396], [8.142, 3.76, 7.274], [2.794, 3.078, 8.644], [9.284, 2.106, 14.435], [2.634, 4.82, 11.264], [0.843, 3.658, 13.37], [8.94, 2.442, 6.673], [2.239, 0.499, 5.959], [9.228, 8.556, 6.616], [8.087, 7.658, 5.846], [5.133, 6.892, 8.239], [8.111, 5.044, 6.249], [3.501, 2.99, 5.81], [4.367, 2.756, 8.843], [4.866, 2.257, 6.3], [10.008, 2.622, 10.517], [2.849, 6.98, 5.453], [6.522, 6.875, 12.272], [3.508, 9.333, 8.134], [3.264, 0.193, 7.24], [6.653, 6.576, 7.79], [2.259, 8.384, 7.671], [6.925, 8.185, 9.994], [1.589, 3.745, 11.943], [10.415, 2.3, 13.249], [1.729, 7.442, 12.785], [0.204, 7.961, 6.158], [2.562, 4.376, 9.66], [7.369, 2.416, 10.411], [4.851, 8.728, 11.634], [1.914, 8.842, 11.915], [9.044, 0.512, 14.289], [8.663, 4.085, 8.785], [6.884, 0.936, 9.949], [3.185, 9.716, 9.664], [8.316, 4.561, 11.367], [5.797, 7.597, 10.976], [1.805, 1.933, 9.156], [10.34, 4.872, 13.784], [9.102, 10.183, 6.364], [2.8, 1.732, 5.028], [9.939, 0.973, 8.593], [10.391, 7.858, 22.546], [5.34, 5.144, 19.341], [8.55, 10.32, 19.342], [6.891, 2.61, 22.548], [5.758, 2.418, 18.196], [1.644, 3.903, 22.92], [3.391, 1.135, 21.158], [2.254, 5.178, 16.586], [10.389, 9.109, 20.962], [3.391, 2.608, 22.546], [3.015, 8.639, 18.808], [10.403, 6.095, 18.554], [9.901, 9.272, 16.552], [8.939, 4.782, 15.436], [8.641, 1.464, 22.972], [3.391, 6.386, 21.16], [6.892, 6.385, 21.16], [8.639, 9.153, 22.92], [8.641, 5.272, 21.447], [9.918, 6.088, 16.55], [10.392, 6.387, 21.156], [1.64, 1.462, 22.97], [10.367, 9.517, 18.586], [0.072, 3.955, 18.004], [1.714, 5.521, 19.356], [10.079, 2.499, 19.187], [3.391, 7.859, 22.547], [5.14, 1.462, 22.972], [1.683, 10.181, 19.394], [1.824, 6.258, 11.632], [10.39, 1.136, 21.159], [8.149, 2.396, 19.073], [2.021, 3.518, 14.483], [5.142, 6.712, 22.972], [6.12, 2.907, 15.929], [6.89, 9.108, 20.963], [10.39, 3.86, 20.966], [2.79, 3.031, 18.212], [6.92, 4.042, 18.784], [8.218, 9.854, 15.802], [6.892, 7.858, 22.547], [7.929, 3.038, 14.361], [10.024, 2.91, 15.68], [5.137, 3.903, 22.92], [8.637, 3.905, 22.922], [7.587, 1.188, 16.514], [6.891, 1.136, 21.16], [4.012, 7.078, 18.158], [8.643, 6.712, 22.972], [5.141, 0.022, 21.447], [8.562, 5.242, 19.324], [3.416, 9.745, 17.258], [3.391, 3.859, 20.962], [3.76, 1.269, 17.713], [6.934, 0.691, 18.413], [1.64, 0.023, 21.445], [5.094, 0.086, 19.202], [5.141, 5.273, 21.448], [5.14, 9.153, 22.92], [8.639, 0.024, 21.447], [6.89, 3.858, 20.964], [0.067, 1.076, 18.051], [3.533, 5.072, 18.209], [1.639, 9.153, 22.918], [2.38, 1.532, 16.201], [7.535, 4.268, 16.815], [3.391, 9.107, 20.963], [10.391, 2.609, 22.548], [1.472, 3.261, 16.572], [1.64, 5.273, 21.448], [1.64, 6.712, 22.972], [1.24, 7.897, 18.119], [7.124, 7.798, 19.052], [3.844, 5.292, 14.756], [4.943, 9.159, 15.682], [0.224, 7.744, 13.389], [4.941, 1.229, 16.117], [6.225, 4.134, 12.399], [9.283, 7.748, 18.848], [9.36, 8.278, 10.904], [9.339, 6.312, 12.221], [0.977, 7.499, 15.739], [9.983, 9.719, 12.504], [6.847, 9.327, 17.246], [2.632, 7.22, 14.081], [4.838, 4.336, 16.71], [5.194, 3.328, 14.226], [3.571, 1.709, 14.266]]}, "structure_after_r2SCAN": {"cell_angstrom": [10.5, 10.5, 28.0], "elements": "O O Si O O O O O O O Si O O O Si Si O O Si Si O O Si Si O O Si O Si Si O Si Si Si Si Si O Si Si O Si O Si O O O O O Si O O O O O O Si O O O O O O O Si O O Si O O O O O Hf O O Hf O O O O O Hf Hf Hf O Hf O O O O Hf O O O Hf O O Hf Hf O O O O O O O Hf O O O Hf Hf Hf O O O O O O O O Hf O O O Hf Hf Hf O Hf O Hf O O Hf O O O O Hf Hf Hf O O Ca Ca Ca O O Ca O O Ca Ca Ca O O O O Ca", "tags": "0101110100101101000010010111110001110000000001010000111101111101111110002112122122111122222122111122112112122111211221212211211212222112112212211111111111111111", "positions_angstrom": [[8.918, 8.432, 8.206], [5.814, 0.469, 11.05], [9.775, 1.052, 6.973], [8.113, 10.309, 9.966], [7.568, 8.264, 14.123], [3.388, 0.33, 11.914], [4.837, 8.443, 7.804], [5.175, 10.182, 13.638], [6.283, 1.078, 8.42], [0.777, 1.049, 6.385], [4.915, 10.117, 12.098], [5.702, 6.305, 5.376], [0.9, 0.259, 10.756], [4.929, 6.617, 9.83], [7.134, 6.383, 6.248], [2.354, 10.0, 10.978], [3.78, 4.45, 5.121], [2.109, 9.531, 5.26], [1.842, 8.138, 6.102], [5.511, 2.351, 7.775], [5.468, 6.696, 14.664], [2.535, 3.349, 7.075], [4.111, 5.93, 5.772], [8.641, 3.411, 10.253], [6.579, 3.515, 7.552], [7.848, 5.631, 14.006], [0.416, 1.489, 9.758], [4.072, 4.67, 11.934], [6.794, 6.864, 13.832], [8.397, 8.697, 9.724], [4.159, 5.885, 7.396], [8.142, 3.76, 7.274], [2.794, 3.078, 8.644], [9.262, 1.813, 14.201], [2.652, 4.719, 11.219], [0.848, 3.378, 13.2], [8.94, 2.442, 6.673], [2.239, 0.499, 5.959], [9.228, 8.556, 6.616], [8.087, 7.658, 5.846], [5.133, 6.892, 8.239], [8.111, 5.044, 6.249], [3.501, 2.99, 5.81], [4.367, 2.756, 8.843], [4.866, 2.257, 6.3], [10.043, 2.618, 10.47], [2.849, 6.98, 5.453], [6.504, 6.663, 12.164], [3.508, 9.333, 8.134], [3.264, 0.193, 7.24], [6.653, 6.576, 7.79], [2.259, 8.384, 7.671], [6.912, 8.103, 9.971], [1.624, 3.58, 11.803], [10.422, 2.012, 13.034], [1.787, 7.319, 12.719], [0.204, 7.961, 6.158], [2.56, 4.388, 9.597], [7.408, 2.329, 10.399], [4.836, 8.588, 11.558], [1.902, 8.733, 11.839], [9.017, 0.224, 14.09], [8.663, 4.085, 8.785], [6.897, 0.865, 9.931], [3.21, 9.702, 9.655], [8.299, 4.489, 11.336], [5.798, 7.459, 10.935], [1.831, 1.908, 9.142], [10.366, 4.595, 13.628], [9.102, 10.183, 6.364], [2.8, 1.732, 5.028], [9.939, 0.973, 8.593], [10.388, 7.456, 22.286], [5.343, 4.801, 19.085], [8.551, 9.959, 19.081], [6.888, 2.208, 22.289], [5.732, 2.045, 18.02], [1.641, 3.501, 22.661], [3.388, 0.733, 20.899], [2.247, 4.834, 16.366], [10.387, 8.707, 20.703], [3.388, 2.207, 22.287], [3.023, 8.272, 18.578], [10.388, 5.736, 18.348], [9.894, 8.931, 16.327], [8.938, 4.46, 15.266], [8.638, 1.062, 22.713], [3.388, 5.984, 20.901], [6.889, 5.983, 20.901], [8.637, 8.751, 22.661], [8.639, 4.87, 21.188], [9.918, 5.762, 16.344], [10.389, 5.985, 20.897], [1.637, 1.06, 22.711], [10.358, 9.153, 18.349], [0.042, 3.593, 17.773], [1.715, 5.142, 19.111], [10.058, 2.12, 18.95], [3.388, 7.457, 22.288], [5.138, 1.061, 22.712], [1.698, 9.834, 19.133], [1.835, 6.14, 11.573], [10.388, 0.734, 20.9], [8.137, 2.014, 18.831], [2.013, 3.166, 14.305], [5.139, 6.311, 22.713], [6.093, 2.535, 15.727], [6.887, 8.706, 20.704], [10.387, 3.458, 20.706], [2.763, 2.675, 17.99], [6.906, 3.655, 18.554], [8.208, 9.539, 15.605], [6.89, 7.456, 22.288], [7.919, 2.736, 14.092], [9.995, 2.582, 15.459], [5.134, 3.501, 22.661], [8.635, 3.503, 22.663], [7.55, 0.856, 16.304], [6.888, 0.734, 20.901], [4.002, 6.724, 17.876], [8.641, 6.31, 22.713], [5.138, -0.38, 21.188], [8.546, 4.869, 19.072], [3.356, 9.363, 17.006], [3.388, 3.457, 20.703], [3.686, 0.884, 17.526], [6.901, 0.318, 18.198], [1.637, -0.379, 21.186], [5.056, -0.338, 18.955], [5.138, 4.871, 21.188], [5.138, 8.751, 22.661], [8.637, -0.378, 21.188], [6.888, 3.456, 20.705], [0.07, 0.726, 17.8], [3.526, 4.709, 17.989], [1.636, 8.751, 22.659], [2.316, 1.154, 16.011], [7.512, 3.898, 16.584], [3.388, 8.705, 20.704], [10.388, 2.207, 22.289], [1.447, 2.91, 16.377], [1.637, 4.871, 21.188], [1.637, 6.31, 22.713], [1.225, 7.529, 17.93], [7.084, 7.365, 18.778], [3.845, 4.98, 14.579], [4.896, 8.757, 15.509], [0.288, 7.572, 13.329], [4.89, 0.888, 15.964], [6.265, 3.895, 12.331], [9.254, 7.383, 18.591], [9.364, 8.152, 10.859], [9.41, 6.165, 12.169], [1.014, 7.211, 15.617], [10.059, 9.551, 12.432], [6.838, 8.974, 17.013], [2.736, 7.113, 13.981], [4.814, 3.959, 16.494], [5.173, 2.976, 14.032], [3.548, 1.385, 14.15]]}, "run_times": ["melt and quench of 2 cells with the learned potential PET-MAD, 64 runs (160 atoms): 2,224 to 5,007 s each on 4 vCPUs (AMD EPYC, Intel Xeon).", "r²SCAN relaxation, 128 runs (160 atoms): 94 to 841 s each on 16 vCPUs (AMD EPYC, Intel Xeon).", "HSE06 single point, 4 runs (160 atoms): 440 to 697 s each on 16 vCPUs (AMD EPYC, Intel Xeon)."]}